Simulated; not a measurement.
{"formula": "C8H8CaO8", "space_group": "P-1", "property": "Seebeck coefficient against doping and temperature", "of": {"carriers": "holes"}, "method": {"name": "Boltzmann equation at a constant relaxation time, on HSE06's bands with spin–orbit coupling, as our own script fitted them to its levels and r²SCAN's", "program": "The DFT code and BoltzTraP2 26.3.1", "known_error": "In our only tests with gaps over 1 eV in r²SCAN, on three oxides and TiCoSb, whose gaps reach 2.2 eV, it fell short of all 14 measured coefficients, typically by a third. Our checks add no k-points between the lines that a note describes, so a value can occasionally be off by several times what they show, above all where many bands cross near an edge, as in a supercell."}, "notes": ["Each mass is that of one parabolic band with as many holes and the same conductivity or Seebeck coefficient.", "The values without an axis are for grains of all orientations side by side. In so low a symmetry the axes are the conductivity's principal ones, which are found anew at each doping and temperature.", "While one sign of carrier conducts, the coefficient depends on how the relaxation time changes with energy, and not on its length. The second set of values has scattering in proportion to the density of states, which in doped crystals missed measurements by more, nearly always falling short, and sometimes had the wrong sign.", "The highest power factor is sought among the dopings of 10¹⁷ to 10²¹ per cm³ that give the coefficient the carriers' own sign, and leave the Fermi level within 0.5 eV of the gap.", "Doping only moves the Fermi level in the static crystal's bands, which is crude at 10²¹ per cm³. Phonon drag and polarons are left out, and whether the crystal can be so doped or so heated isn't calculated.", "The remaining notes are on the crystal's structure and ground state.", "The gap in r²SCAN+rVV10 is typically 20 to 30% too narrow, by our tests."], "caution": "Some of these results are doubtful; see the notes after them.", "structure": {"cell": {"a": 5.98, "b": 7.472, "c": 10.867, "alpha": 106.15, "beta": 94.31, "gamma": 93.13}, "sites": [["Ca", "2i", 0.1425, 0.0713, 0.1711], ["H", "2i", 0.1523, 0.249, 0.7628], ["H", "2i", 0.143, 0.4688, 0.2106], ["H", "2i", 0.1647, 0.6555, 0.0779], ["H", "2i", 0.1781, 0.822, 0.5977], ["H", "2i", 0.2935, 0.1062, 0.8162], ["H", "2i", 0.2647, 0.8884, 0.3832], ["H", "2i", 0.3512, 0.2512, 0.5887], ["H", "2i", 0.4689, 0.0035, 0.3592], ["C", "2i", 0.1236, 0.5614, 0.6544], ["C", "2i", 0.314, 0.5886, 0.0446], ["C", "2i", 0.3162, 0.5285, 0.5742], ["C", "2i", 0.3549, 0.8194, 0.9204], ["C", "2i", 0.3772, 0.4386, 0.0875], ["C", "2i", 0.4007, 0.6686, 0.5222], ["C", "2i", 0.4169, 0.3604, 0.5504], ["C", "2i", 0.4338, 0.654, 0.9584], ["O", "2i", 0.0352, 0.7167, 0.6676], ["O", "2i", 0.0554, 0.4405, 0.7067], ["O", "2i", 0.1444, 0.1333, 0.7879], ["O", "2i", 0.1692, 0.8778, 0.9599], ["O", "2i", 0.2581, 0.3813, 0.1722], ["O", "2i", 0.307, 0.8357, 0.5438], ["O", "2i", 0.3261, 0.9366, 0.3174], ["O", "2i", 0.4685, 0.8962, 0.8539]], "relaxed_in": "r²SCAN+rVV10", "starting_structure": "a measured one from the Crystallography Open Database"}, "values": {"net_doping_per_cm3": [1e+18, 1e+19, 1e+20, 1e+21], "seebeck_coefficient_microvolt_per_K": {"300 K": [729, 531, 331, 114], "600 K": [750, 551, 352, 145], "900 K": [767, 568, 369, 165]}, "seebeck_coefficient_with_scattering_by_density_of_states_microvolt_per_K": {"300 K": [737, 538, 338, 123], "600 K": [764, 565, 366, 163], "900 K": [782, 584, 385, 182]}, "seebeck_coefficient_by_axis_microvolt_per_K": {"best conducting": {"300 K": [726, 528, 328, 111], "600 K": [743, 544, 345, 136], "900 K": [759, 560, 361, 156]}, "second": {"300 K": [736, 538, 338, 121], "600 K": [765, 567, 368, 165], "900 K": [785, 587, 388, 186]}, "third": {"300 K": [731, 532, 332, 114], "600 K": [739, 540, 341, 128], "900 K": [749, 551, 351, 142]}}, "conductivity_over_relaxation_time_1e18_per_ohm_m_s": {"300 K": [0.00021, 0.0021, 0.02, 0.17], "600 K": [0.00011, 0.0011, 0.011, 0.093], "900 K": [8.1e-05, 0.00081, 0.008, 0.069]}, "conductivity_over_relaxation_time_by_axis_1e18_per_ohm_m_s": {"best conducting": {"300 K": [0.00042, 0.0042, 0.041, 0.33], "600 K": [0.00022, 0.0022, 0.022, 0.18], "900 K": [0.00015, 0.0015, 0.015, 0.13]}, "second": {"300 K": [0.00017, 0.0017, 0.017, 0.14], "600 K": [0.0001, 0.001, 0.01, 0.087], "900 K": [7.9e-05, 0.00079, 0.0078, 0.071]}, "third": {"300 K": [3.2e-05, 0.00032, 0.0031, 0.026], "600 K": [1.7e-05, 0.00017, 0.0017, 0.014], "900 K": [1.1e-05, 0.00011, 0.0011, 0.0093]}}, "fermi_level_below_the_valence_band_top_eV": {"300 K": [-0.2, -0.14, -0.08, -0.02], "600 K": [-0.42, -0.3, -0.18, -0.05], "900 K": [-0.64, -0.47, -0.29, -0.09]}, "conductivity_mass_in_electron_masses": {"300 K": [140, 140, 140, 170], "600 K": [250, 250, 250, 300], "900 K": [350, 350, 350, 410]}, "seebeck_mass_in_electron_masses": {"300 K": [6.2, 6.2, 6.0, 4.2], "600 K": [3.6, 3.6, 3.6, 2.9], "900 K": [2.8, 2.8, 2.7, 2.4]}, "highest_power_factor_over_relaxation_time_1e10_W_per_m_K2_s": {"300 K": 0.32, "600 K": 0.23, "900 K": 0.2}, "doping_at_that_power_factor_per_cm3": {"300 K": 4e+20, "600 K": 5e+20, "900 K": 7e+20}, "seebeck_coefficient_at_that_power_factor_microvolt_per_K": {"300 K": 206, "600 K": 205, "900 K": 200}, "gap_of_these_bands_eV": 3.17}, "ground_state": {"method": "r²SCAN+rVV10", "program": "dft", "energy_above_hull_meV_per_atom": 122, "magnetic_order": "none"}, "notes_on_the_results": {"notes": ["The holes are so heavy that they may hop rather than move in bands, which the calculation assumes.", "The bands are r²SCAN's, corrected by a fit to HSE06's own levels at 37 k-points. Near the edges the fit misses a point that is left out of it by about 1 meV, on average.", "The bands have a gap of 3.17 eV, against a gap of 2.38 eV in r²SCAN with spin–orbit coupling.", "Within 0.3 eV of their top, the valence bands have maxima at Γ (one valley) and at the zone-boundary point k = (0.5, 0, −0.5) (one valley, 0.14 eV lower). Here k is in the reciprocal axes of the conventional cell. Valleys with a barrier of under 15 meV between them count as one. Where two bands cross, the interpolation can make the crossing look like a valley.", "The sums count the calculated bands' states within 1.2 eV of the band edges, with BoltzTraP2's limit on the Fermi function's argument (fd._FD_XMAX) set to 60. For the second set, our script finds the mean squared velocity at each energy in bins of 0.005 meV, on up to eight randomly shifted k-meshes.", "BoltzTraP2 interpolated the bands from 381 k-points that symmetry leaves distinct, and misses further points near the edges by about 1 meV. The crystal's lattice planes lie up to 10.4 Å apart, so each k-point near a band edge was put on a line of 12 across the zone, at right angles to those planes. As a check, the sums were repeated with lines of half as many, and with a Fourier series that is smoother from one line to the next, each time with other random shifts. That changes the given tables of Seebeck coefficients and conductivities by 3% or less, with a coefficient's size taken as at least 86 μV/K and at most 500.", "The remaining notes are on the crystal's structure and ground state.", "Its volume ends 6% smaller than in the measured structure from which it began."]}, "run_times": {"this_property": ["r²SCAN single point, 2 runs (50 atoms): 8 s (24 k-points) and 20 s (90 k-points) on 16 vCPUs (AMD EPYC).", "r²SCAN single point with band energies, 3 runs (50 atoms, 24 k-points): from 12 s (bands at 30 k-points) to 28 s (bands at 114 k-points) on 16 vCPUs (AMD EPYC), summing to 58 s.", "r²SCAN+SOC single point with band energies, 5 runs (50 atoms, 24 k-points): from 47 s (bands at 7 k-points) to 1.8 min (bands at 63 k-points) on 16 vCPUs (Intel Xeon), summing to 5.7 min.", "Gaussian-process model of a hybrid's correction to the bands, 3 runs: 1 s each on 4 vCPUs (AMD EPYC), summing to 3 s.", "HSE06+SOC single point with band energies, 5 runs (50 atoms, 12 k-points, bands at 6 k-points, light settings): 71 s to 3.2 min each on 32 vCPUs, summing to 12 min.", "r²SCAN+SOC single point with band energies, 4 runs (50 atoms, 24 k-points): from 63 s (bands at 64 k-points) to 2.6 min (bands at 63 k-points) on 16 vCPUs (Intel Xeon), summing to 7.9 min.", "BoltzTraP2, band interpolation and Boltzmann transport, 3 runs (50 atoms, 4 bands): from 6 s to 8 s (both of those: 381 irreducible k-points) on 4 vCPUs (AMD EPYC), summing to 21 s.", "BoltzTraP2, band interpolation and search for valleys (50 atoms, 4 bands, 133 irreducible k-points): 2 s on 4 vCPUs (AMD EPYC).", "Together these used 11 vCPU-hours."]}}